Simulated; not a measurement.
{"formula": "BaAl2O(BO3)2", "space_group": "R32", "property": "piezoelectric response", "method": {"name": "r²SCAN, from the Berry phases and stresses of strained cells, the Born charges and the vibrations at Γ, at 0 K", "program": "dft", "known_error": "In our tests of r²SCAN on three crystals like wurtzite, d₃₃ was 2 to 20% from the measured one, and a soft crystal's coefficients, or those whose electrons' and atoms' parts largely cancel, can be much further off."}, "notes": ["The coefficients are the independent ones of one domain, in Voigt's notation, with x along a and y in the plane of a and b. e is for a held strain, and d for a free crystal.", "The remaining notes are on the crystal's structure and ground state.", "The gap in r²SCAN is typically 20 to 30% too narrow, by our tests."], "values": {"largest_longitudinal_e_C_per_m2": 0.29, "largest_longitudinal_d_pC_per_N": 2.7, "largest_shear_d_pC_per_N": 12.3, "size_of_hydrostatic_d_pC_per_N": 0.0, "largest_longitudinal_g_mV_m_per_N": 47.2, "largest_thickness_coupling_k2_percent": 0.8, "largest_shear_thickness_coupling_k2_percent": 2.8, "largest_clamped_film_e31f_C_per_m2": 0.42, "largest_harvesting_figure_GPa": 3.2, "e_C_per_m2": {"e11": -0.29, "e14": 0.11}, "d_pC_per_N": {"d11": -2.7, "d14": 11.7}, "elastic_constants_GPa": {"C11": 192, "C12": 57.8, "C13": 71.3, "C33": 120, "C44": 12.8, "C14": 6.7}}, "structure": {"cell": {"a": 5.022, "c": 24.519}, "sites": [["Ba", "3a", 0, 0, 0], ["Al", "6c", 0, 0, 0.4315], ["B", "6c", 0, 0, 0.2632], ["O", "3b", 0, 0, 0.5], ["O", "18f", 0.0269, 0.5748, 0.9328]], "relaxed_in": "r²SCAN", "starting_structure": "a calculated one from the Materials Project"}, "ground_state": {"method": "r²SCAN", "program": "dft", "energy_above_hull_meV_per_atom": 18, "magnetic_order": "none"}, "notes_on_the_results": {"notes": ["The longitudinal e is largest in size along a, at −0.29 C/m². Of that, +0.19 comes from the electrons with the atoms held, and −0.48 from the atoms' shifts.", "A plate's most nearly longitudinal thickness vibration has a coupling k² of up to 0.8%, with the plate's normal along a. Along it, the static permittivity with the cell held is 6.2, and the stiffness against stretching is 192 GPa. A shear thickness vibration's k² is up to 2.8%, with the normal along (x, y, z) = (0.00, −0.89, 0.45). Its motion is along (x, y, z) = (1.00, 0.00, 0.00), with an e of 0.28 C/m² in size and a stiffness at zero field of 50.7 GPa. The static permittivity along that normal is 5.9.", "In a film that its substrate holds in the plane, the transverse coefficient e₃₁,f, which is the charge on its faces for a stretch in the plane, is up to 0.42 C/m² in size, with the film's normal along a. With that normal, e₃₁,f is +0.42 C/m² for a stretch along (x, y, z) = (0.00, 0.93, 0.36), against +0.06 for one across that. Of the +0.42, −0.24 comes from the electrons with the atoms held, and +0.66 from the atoms' shifts. The harvesting figure e₃₁,f²/ε is up to 3.2 GPa, with the normal along a, where the film's relative permittivity is 6.3.", "In size, the largest longitudinal d is 2.7 pC/N, along a. The largest voltage coefficient g of a plate with electrodes on its faces, which is d over the free crystal's permittivity, both along its normal, is 47.2 mV m/N, along a. The largest shear coefficient of any cut is 12.3 pC/N in size, with the field along (x, y, z) = (0.00, 0.98, 0.22), and the shear in the plane normal to the field. The crystal isn't polar, so an equal pressure on all sides gives no polarisation."]}, "run_times": {"this_property": ["r²SCAN DFPT Γ-point phonons, permittivity and Born charges with their ground state (12 atoms, 64 k-points, further k-points of its own for the field's response): 19 s on 16 vCPUs (AMD EPYC).", "r²SCAN single point with Berry-phase polarisation, 5 runs (12 atoms, 5×5×5 k-mesh): 16 to 27 s each on 4 vCPUs (AMD EPYC), summing to 2.0 min.", "Together these used 13 vCPU-minutes."]}}